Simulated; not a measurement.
{"formula": "Ra2EuUO6", "space_group": "P2_1/c", "property": "plasma frequency and Fermi velocity", "method": {"name": "r²SCAN", "program": "The DFT code and BoltzTraP2 26.3.1", "known_error": "In our tests on 28 metals, its plasma frequencies missed the measured ones by 13% in the median and were mostly too high, most of all in the magnets Fe and FeSn, at 1.7 and 2.6 times the measured."}, "notes": ["BoltzTraP2 interpolated the bands from 468 irreducible k-points. The sums over the Fermi surface are at 300 K, without spin–orbit coupling. The plasma frequency is Drude's, unscreened. All electrons are taken to have one mean free path λ, which isn't calculated. Correlations that make electrons heavier are left out.", "In reality an actinide's 5f bands are much changed by spin–orbit coupling and by correlation, which are left out, so these figures are only a rough guide wherever those bands reach the Fermi level.", "r²SCAN puts europium's filled 4f states too high, so the real crystal may be a semiconductor, with no Fermi surface.", "These are the figures of the magnetic order that is given, and can change much with that order.", "The remaining notes are on the crystal's structure and ground state.", "The crystal's structure is within 0.1 Å of space group C2/m.", "Nearly all the compounds of Ra from which the hull is built are copies of like elements' compounds, so a missing competing phase is likelier than usual.", "r²SCAN can make the volume of a compound of divalent Eu 5% too small. It also binds trivalent Eu too weakly, by about 0.6 eV for each Eu atom beyond its usual error, in our test against measurement.", "A partly filled 5f shell has several states in r²SCAN, and a calculation can end in one that is up to 0.1 eV per atom above the lowest, with another gap and another ranking of the magnetic orders.", "The ground state's moments on uranium are the spins alone, without the orbital moments that spin–orbit coupling brings. The real moments on uranium, and their order, may be quite different, or they may vanish.", "r²SCAN can give a metal moments that are too large, or that the real one lacks, and can choose the wrong order."], "caution": "Some of these results are doubtful; see the notes after them.", "values": {"plasma_frequency_eV": 0.17, "rms_fermi_velocity_1e5_m_per_s": 0.11, "resistivity_times_mean_free_path_1e-16_ohm_m2": 206, "lowest_plasma_frequency_eV": 0.09, "highest_plasma_frequency_eV": 0.22, "resistivity_times_mean_free_path_along_best_axis_1e-16_ohm_m2": 147, "resistivity_times_mean_free_path_along_worst_axis_1e-16_ohm_m2": 543, "spin_polarisation_of_current_percent": 100}, "structure": {"cell": {"a": 6.332, "b": 6.268, "c": 10.877, "beta": 125.44}, "sites": [["Ra", "4e", 0.2546, 0.0039, 0.7506], ["Eu", "2a", 0, 0, 0], ["U", "2d", 0.5, 0, 0.5], ["O", "4e", 0.2033, 0.0047, 0.2635], ["O", "4e", 0.2909, 0.7338, 0.0315], ["O", "4e", 0.3026, 0.2563, 0.0339]], "relaxed_in": "r²SCAN", "starting_structure": "a guess, made by putting other elements into another crystal's structure, with its cell estimated from like compounds, by learned potentials and a fit to DFT's volumes"}, "ground_state": {"method": "r²SCAN", "program": "dft", "energy_above_hull_meV_per_atom": 0, "magnetic_order": "ferromagnetic", "kind_of_order_is_decided_in_this_method": false}, "notes_on_the_results": {"notes": ["The plasma frequency is 0.22 eV at 3° from a, 0.19 along b and 0.09 at 3° from the normal to the ab plane, with a root mean square of 0.17.", "The resistivity times λ is 147 × 10⁻¹⁶ Ω m² at 3° from a, 169 along b and 543 at 3° from the normal to the ab plane, with a harmonic mean of 206.", "The mean plasma frequency is 0.17 eV for the majority spin and 0.00 eV for the minority spin, which add in squares. In these sums the two spins have 1.71 and 0.00 states per eV and atom. With one relaxation time, the current's spin polarisation is 100%, in favour of the majority spin.", "A plasma frequency under 0.2 eV may be mostly the k-mesh's noise.", "The remaining notes are on the crystal's structure and ground state.", "One compound that might be among its lowest competing phases, Ra₁₇U₁₁O₄₂ (structure by analogy, space group P-1, with 70 atoms in its primitive cell), went uncalculated, so the energy above the hull may be too low.", "Its Eu has a moment of about 6 μB, which marks it as trivalent, or nearly so. The real trivalent ion has no moment in its ground state, since its orbital moment, which is left out here, cancels its spin. r²SCAN also puts its one empty majority-spin 4f level at or just above the Fermi level, which closes any real gap or makes it far too narrow.", "The magnetic order is undecided, since the lowest states are too close to rank with confidence.", "r²SCAN puts europium's filled 4f states too high, which often closes a gap, and then makes its magnetic order unreliable. In that functional the crystal's electrons nearly fill whole bands, so the real one may well be a semiconductor. r²SCAN puts the filled 5f levels of uranium too high and the empty ones too low, which can close a gap, and then makes its magnetic order unreliable. Such salts are usually insulators, so the real crystal may well have a gap."]}, "run_times": {"this_property": ["r²SCAN single point with band energies, 5 runs (20 atoms, 240 k-points, spin-polarised): from 11 min (bands at 67 k-points) to 19 min (bands at 468 k-points) on 32 vCPUs (Intel Xeon), summing to 66 min.", "BoltzTraP2, band interpolation and Boltzmann transport, 3 runs (20 atoms, 4 bands): from 2 s (468 irreducible k-points) to 4 s (176 irreducible k-points) on 4 vCPUs, summing to 10 s.", "Together these used 35 vCPU-hours."]}}